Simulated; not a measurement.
{"formula": "Sc2SeS2", "space_group": "Immm", "property": "point defect", "of": {"defect": "Fe on Sc's site"}, "method": {"name": "HSE06 supercell at one k-point, with the atoms held where r²SCAN left them after a search in PBEsol, and corrected for its size", "program": "VASP 6.6.1, with our DFT code for the band gap and the permittivities, and pydefect 0.10.1 for the correction", "known_error": "Twelve levels of V to Ni in five semiconductors, none an oxide or halide, lay 0.2 eV too near the valence band on average and up to 0.75."}, "notes": ["Charges from +3 to −3 were calculated, in a supercell of 50 atoms whose images lie 10.9 Å apart. There, at one mean-value k-point, away from Γ, VASP relaxed 38 defect structures with PBEsol, and then, with r²SCAN, the best at each charge that the defect held. A relaxation stops, often at its first step in the second functional, once it is predicted to gain under 4 meV more in the first or 8 meV in the second, and that gain is counted. One that runs out of steps may have up to 50 meV left. The size correction (after Kumagai and Oba) uses a static permittivity of 15 to 22 by axis.", "Where Fe has a partly filled d or f shell, its levels are less sure, since its structures and spins come from semilocal functionals, and a hybrid too can misplace such a shell.", "Only the nearest neighbours are listed, so longer bonds may be left out.", "The remaining notes are on the crystal's structure and ground state.", "The gap in r²SCAN is typically 20 to 30% too narrow, by our tests."], "structure": {"cell": {"a": 3.765, "b": 5.112, "c": 11.86}, "sites": [["Sc", "4i", 0, 0, 0.1631], ["Se", "2b", 0, 0.5, 0.5], ["S", "4j", 0.5, 0, 0.3098]], "relaxed_in": "r²SCAN", "starting_structure": "a calculated one, made by putting other elements into a structure from the Materials Project or the Crystallography Open Database and relaxing it with the learned potential PET-OMat"}, "values": {"host_band_gap_eV": 2.13, "stable_charges": [0, -1], "transition_levels": [{"charges": "0/-1", "above_valence_band_eV": 0.84, "below_conduction_band_eV": 1.29}]}, "ground_state": {"method": "r²SCAN", "program": "our DFT code", "energy_above_hull_meV_per_atom": 13, "magnetic_order": "none"}, "notes_on_the_results": {"notes": ["VASP then ran HSE06 on six of the defect's structures and on the perfect cell, with the atoms held. Those are the states that were stable in r²SCAN or might become so, with any other spin that lay lowest in PBEsol but that neither of the two could hold, and the hybrid hasn't tested any other charge. The valence-band top is the perfect cell's highest level, moved by r²SCAN's step from its k-point to the true top, and the gap of 2.1 eV is HSE06's by our DFT code.", "As the Fermi level rises through the gap, the defect's charge goes from 0 to −1. (0/−1) lies 0.84 eV above the valence-band top and 1.29 eV below the conduction-band bottom. No positive state was found to be stable in the gap (though the crossing (+1/0) lies only 0.16 eV inside the valence band).", "Counting from the valence-band top, the study from r²SCAN's energies, in the same gap, has (+1/0) at 0.12 eV; (0/−1) at 1.14 eV.", "At a charge of −1, with four unpaired electrons and 94% of the atoms' spin on one Fe, it has 4 S at 2.44 to 2.56 Å and 2 Se at 2.74 to 2.91 Å, where Sc had 4 S at 2.57 Å and 2 Se at 2.70 Å. At a charge of 0, with five unpaired electrons and 85% of the atoms' spin on one Fe, it has 4 S at 2.46 to 2.55 Å and 2 Se at 2.60 Å, where Sc had 4 S at 2.57 Å and 2 Se at 2.70 Å.", "These further numbers aren't settled. A state at a charge of +3 isn't counted, since a carrier is held only weakly or loosely, and a distortion that wasn't calculated might trap it. If it is counted, then by HSE06's own states, at +3, +2, +1, 0, −1 and −2, the uncounted state at a charge of +3 misses being stable by 1.54 eV. The energy of so spread a hole depends on the cell. At its one k-point, the perfect crystal's highest filled level lies 0.37 eV below the valence-band top, and the hole gains up to 0.11 eV by exchange with itself."]}, "run_times": {"this_property": ["Our DFT code, r²SCAN single point (5 atoms, 72 k-points): 5 s on 4 vCPUs (AMD EPYC).", "Our DFT code, HSE06 single point with band energies (5 atoms, 72 k-points, bands at 3 k-points): 80 s on 16 vCPUs (AMD EPYC).", "Our DFT code, r²SCAN single point with band energies (5 atoms, 243 k-points, bands at 4 k-points): 9 s on 4 vCPUs (AMD EPYC).", "Our DFT code, r²SCAN DFPT Γ-point phonons, permittivity and Born charges with their ground state (5 atoms, 144 k-points, further k-points of its own for the field's response): 17 s on 16 vCPUs (AMD EPYC).", "pydefect, finite-size charge corrections, 46 runs: 2 to 4 s each on 4 vCPUs, summing to 2.0 min.", "Its runs, timed or not, include those on the perfect crystal, and the semilocal search for the defect's structures."]}}